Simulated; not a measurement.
{"material": "CuAu(101) on LiNbO₃(11−20) (lithium niobate structure)", "family": "metal films on oxides and halides", "design": {"metal": "CuAu(101)", "substrate": "LiNbO3(11-20)"}, "interface": "CuAu(101) on LiNbO₃(11−20) (lithium niobate structure)", "metal_structure": "L1₀", "model": "A clean film on a clean face, at 0 K. It is strained to a common cell with at least six of its atoms to a layer, and never to a smaller one or a multiple of that, even where the two lattices match, so it usually meets the face at many different sites. The work of adhesion is the work to part them, or twice the metal's surface energy if that is less. The contact angle follows from it by the Young–Dupré equation.", "method": "r²SCAN+rVV10 with PAW at 450 eV, in the DFT code. The learned potential PET-MAD searched for the face's reconstruction and the film's placing, and DFT relaxed the lowest that it found, with the ceramic's lower half held and the film's outer layers rigid. There is no dipole correction. Each material's crystal and surface energy, and an insulator's band edges, were calculated once beforehand, and aren't among this design's timed runs.", "check_against_measurements": {"summary": "The work of adhesion was compared with published wetting, mostly read at second hand (Harding 1970, Ogino 1973, Li 1992, Gladkikh 2015, and others). Nearly all is of liquid drops, whose works were divided by 0.78, the median ratio of the liquids' measured tensions to the calculated surface energies. On 46 pairs, changes were 0.73 J/m² off, against 0.84 for predicting none, but changes of substrate alone were no better than predicting none, and Fe, Co and Ni on silica came out about 1 J/m² too low. So the least change is supported only for a change of metal. A single contact angle, fitted to all pairs, does better, at 0.60. Pairs that reacted in the laboratory were left out, though some are allowed here, such as Ti on MgO. The angle was not scored, and the height and the barrier are unchecked. Three pairs that were found later, on Y₂O₃ and BaTiO₃, were missed by 0.4 to 0.6 J/m², and leave those figures nearly as they are. Only 16 of the listed crystals were compared, so the rest are unchecked, as are films of Sb, Bi and compounds.", "properties": {"work of adhesion": {"bar": "missed, with an error in a change of 0.73 J/m² where at most 0.45 was allowed, and 73% of signs right where 80% were needed", "least_change_taken_as_resolved": "0.8 J/m²"}}, "failed": {"a work of adhesion's change between two substrates": "an error in a change of 0.68 J/m², against a bar of 0.45 and 0.60 for predicting no change"}}, "known_limit": "The work to part is the strained film's, while the metal's surface energy is the unstrained one. The contact angle, the cap on the work of adhesion and any interface energy therefore mix the two, and may be biased where the strain changes the film's area by over 5%, as it does in this cell. The size of that bias wasn't calculated.", "warnings": ["A barrier below about 1 eV may be no barrier at all, since r²SCAN's Fermi level stops near its own conduction edge, which lies up to 0.8 eV below HSE06's.", "There is no Hubbard U, and no spin unless the metal is a magnet, so electrons that pass to the oxide's cations are poorly described.", "The film is perfectly ordered, and none of its elements is let gather at a face. Its contact angle is only formal."], "work_of_adhesion_J_per_m2": 1.16, "work_to_part_J_per_m2": 1.16, "work_to_part_before_sides_relax_J_per_m2": 1.36, "work_to_part_by_PET_MAD_J_per_m2": 0.79, "given_back_as_sides_relax_J_per_m2": {"film": 0.05, "ceramic": 0.15}, "contact_angle_degrees": 100, "metal_surface_energy_J_per_m2": 1.41, "ceramic_surface_energy_mean_of_both_faces_J_per_m2": 1.41, "first_layer_above_highest_ceramic_atom_angstrom": 1.95, "first_layer_to_nearest_ceramic_atom": {"Au–O": {"least_angstrom": 3.31, "mean_angstrom": 3.35, "film_atoms": 3, "film_atoms_near_the_least": 3, "near_means_within_angstrom": 0.35}, "Au–Li": {"least_angstrom": 2.82, "mean_angstrom": 3.31, "film_atoms": 3, "film_atoms_near_the_least": 1, "near_means_within_angstrom": 0.35}, "Au–Nb": {"least_angstrom": 3.19, "mean_angstrom": 3.57, "film_atoms": 3, "film_atoms_near_the_least": 2, "near_means_within_angstrom": 0.35}, "Cu–O": {"least_angstrom": 1.94, "mean_angstrom": 1.97, "film_atoms": 3, "film_atoms_near_the_least": 3, "near_means_within_angstrom": 0.35}, "Cu–Li": {"least_angstrom": 3.16, "mean_angstrom": 3.26, "film_atoms": 3, "film_atoms_near_the_least": 3, "near_means_within_angstrom": 0.35}, "Cu–Nb": {"least_angstrom": 3.25, "mean_angstrom": 3.27, "film_atoms": 3, "film_atoms_near_the_least": 3, "near_means_within_angstrom": 0.35}}, "in_the_top_angstrom_of_a_cell_of_the_bare_face": "3 O, 2 Li and 2 Nb", "area_angstrom2": 40.9, "film_principal_strains": [0.0378, 0.0174], "angle_as_laid_between_film_shortest_in_plane_bond_and_face_shortest_repeat_degrees": 0.0, "k_mesh": [5, 4, 1], "electron_barrier_with_HSE06_edges_eV": 0.92, "ceramic_HSE06_gap_on_its_mesh_eV": 5.07, "barrier_range_over_the_middle_atoms_eV": 0.47, "barrier_definition": "The bulk's HSE06 conduction edge, lined up on the electrostatic potential at the slab's middle atoms, less the slab's r²SCAN+rVV10 Fermi level. The range is the span of those atoms' line-ups. That span is between single sites of a thin, relaxed slab, and isn't the mean's error. In 173 test designs the innermost atoms alone moved the mean by at most about 0.25 eV.", "bulk_HSE06_and_r2SCAN_edges_seconds_on_16_CPUs": 8, "crystals": ["LiNbO₃ is indexed in R3c, with a = 5.114 Å, c = 13.845 Å, as DFT relaxed it. It started from the Crystallography Open Database's entry 2101175, which PET-MAD relaxed first.", "CuAu is indexed in P4/mmm, with a = 2.845 Å, c = 3.533 Å, as DFT relaxed it. It started from the Crystallography Open Database's entry 9004223, which PET-MAD relaxed first."], "structure_relaxed_by_PET_MAD": {"cell_angstrom": [[0.515, 5.455, 0.0], [-7.495, 0.0, 0.0], [0.0, 0.0, 29.051]], "elements": ["O", "O", "O", "Li", "Li", "Nb", "Nb", "O", "O", "O", "O", "O", "O", "Li", "Li", "Nb", "Nb", "O", "O", "O", "O", "O", "O", "Li", "Li", "Nb", "Nb", "O", "O", "O", "O", "O", "O", "Li", "Li", "Nb", "Nb", "O", "O", "O", "Cu", "Cu", "Cu", "Au", "Au", "Au", "Cu", "Cu", "Cu", "Au", "Au", "Au", "Cu", "Cu", "Cu", "Au", "Au", "Au", "Cu", "Cu", "Cu", "Au", "Au", "Au"], "positions_angstrom": [[-4.633, 1.416, 5.5], [-1.121, 5.094, 5.59], [-6.816, 3.083, 5.725], [-7.357, 0.466, 6.167], [-3.502, 0.106, 6.216], [-1.088, 3.549, 6.498], [-5.017, 2.871, 6.416], [-3.074, 3.46, 6.51], [-5.31, 4.953, 7.259], [-0.881, 1.581, 7.388], [-0.586, 4.25, 8.132], [-5.418, 2.232, 8.112], [-3.365, 0.577, 8.302], [-3.597, 2.664, 9.195], [-7.146, 2.773, 9.07], [-5.379, 0.254, 8.887], [-1.577, 0.672, 8.903], [-7.087, 0.601, 9.646], [-1.732, 2.273, 9.888], [-4.318, 4.294, 9.973], [-4.599, 1.559, 10.59], [-1.486, 5.017, 10.676], [-6.832, 3.326, 10.939], [-7.409, 0.071, 11.424], [-3.306, 5.444, 11.452], [-1.317, 3.389, 11.583], [-5.085, 3.015, 11.613], [-3.104, 3.332, 12.211], [-5.26, 5.004, 12.422], [-0.817, 1.518, 12.456], [-0.643, 4.235, 13.229], [-5.487, 2.277, 13.301], [-3.372, 0.629, 13.541], [-3.379, 2.832, 14.138], [-7.199, 2.876, 14.272], [-5.323, 0.264, 14.055], [-1.502, 0.661, 13.942], [-7.079, 0.542, 14.813], [-1.707, 2.185, 14.992], [-4.285, 4.25, 14.999], [-6.494, 6.01, 16.889], [-8.823, 7.841, 16.928], [-11.624, 4.178, 16.947], [-6.744, 3.268, 17.103], [-9.058, 5.081, 17.021], [-11.422, 6.905, 17.012], [-5.134, 7.69, 19.205], [-8.011, 4.078, 19.206], [-10.325, 5.882, 19.178], [-7.742, 6.78, 19.138], [-10.582, 3.14, 19.134], [-5.42, 4.971, 19.14], [-6.81, 5.581, 21.335], [-9.137, 7.399, 21.335], [-11.979, 3.762, 21.335], [-6.553, 8.308, 21.335], [-9.395, 4.672, 21.335], [-11.721, 6.49, 21.335], [-5.692, 7.011, 23.551], [-8.534, 3.375, 23.551], [-10.861, 5.193, 23.551], [-8.277, 6.102, 23.551], [-10.603, 7.92, 23.551], [-5.95, 4.284, 23.551]]}, "structure_relaxed_by_DFT": {"cell_angstrom": [[0.515, 5.455, 0.0], [-7.495, 0.0, 0.0], [0.0, 0.0, 29.051]], "elements": ["O", "O", "O", "Li", "Li", "Nb", "Nb", "O", "O", "O", "O", "O", "O", "Li", "Li", "Nb", "Nb", "O", "O", "O", "O", "O", "O", "Li", "Li", "Nb", "Nb", "O", "O", "O", "O", "O", "O", "Li", "Li", "Nb", "Nb", "O", "O", "O", "Cu", "Cu", "Cu", "Au", "Au", "Au", "Cu", "Cu", "Cu", "Au", "Au", "Au", "Cu", "Cu", "Cu", "Au", "Au", "Au", "Cu", "Cu", "Cu", "Au", "Au", "Au"], "positions_angstrom": [[-4.633, 1.416, 5.5], [-1.121, 5.094, 5.59], [-6.816, 3.083, 5.725], [-7.357, 0.466, 6.167], [-3.502, 0.106, 6.216], [-1.088, 3.549, 6.498], [-5.017, 2.871, 6.416], [-3.074, 3.46, 6.51], [-5.31, 4.953, 7.259], [-0.881, 1.581, 7.388], [-0.586, 4.25, 8.132], [-5.418, 2.232, 8.112], [-3.365, 0.577, 8.302], [-3.597, 2.664, 9.195], [-7.146, 2.773, 9.07], [-5.379, 0.254, 8.887], [-1.577, 0.672, 8.903], [-7.087, 0.601, 9.646], [-1.732, 2.273, 9.888], [-4.318, 4.294, 9.973], [-4.607, 1.564, 10.566], [-1.488, 5.006, 10.638], [-6.831, 3.33, 10.912], [-7.396, 0.083, 11.458], [-3.312, 5.464, 11.463], [-1.317, 3.388, 11.608], [-5.102, 3.025, 11.616], [-3.109, 3.323, 12.202], [-5.227, 5.008, 12.414], [-0.845, 1.515, 12.43], [-0.617, 4.255, 13.177], [-5.502, 2.27, 13.27], [-3.371, 0.621, 13.611], [-3.441, 2.759, 14.133], [-7.175, 2.956, 14.319], [-5.291, 0.24, 14.09], [-1.472, 0.702, 13.99], [-7.089, 0.541, 14.783], [-1.676, 2.29, 14.9], [-4.373, 4.169, 14.962], [-6.503, 6.023, 16.818], [-8.818, 7.848, 16.833], [-11.629, 4.165, 16.885], [-6.751, 3.276, 17.088], [-9.062, 5.099, 16.933], [-11.426, 6.89, 16.92], [-5.045, 7.759, 19.149], [-7.967, 4.192, 19.151], [-10.263, 5.967, 19.114], [-7.697, 6.86, 19.031], [-10.532, 3.201, 19.031], [-5.384, 5.027, 19.038], [-6.827, 5.556, 21.226], [-9.154, 7.375, 21.226], [-11.996, 3.738, 21.226], [-6.57, 8.284, 21.226], [-9.412, 4.647, 21.226], [-11.738, 6.466, 21.226], [-5.709, 6.987, 23.442], [-8.551, 3.351, 23.442], [-10.878, 5.169, 23.442], [-8.294, 6.078, 23.442], [-10.62, 7.896, 23.442], [-5.967, 4.26, 23.442]]}, "run_times": ["search of a film's placings with PET-MAD (64 atoms): 44 s on 16 vCPUs (Intel Xeon).", "r²SCAN+rVV10 relaxation of a slab, 5 runs (24 to 64 atoms): 73 to 222 s each on 16 vCPUs (AMD EPYC, Intel Xeon).", "r²SCAN+rVV10 levels of a slab (64 atoms): 78 s on 16 vCPUs (AMD EPYC)."]}